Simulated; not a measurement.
{"formula": "Fe3Te2", "space_group": "Ibam", "property": "band gap", "method": {"name": "HSE06, without phonons or spin–orbit coupling", "program": "dft", "known_error": "In our tests HSE06 left no gap in two magnets that are measured to have one of about 1 eV or more."}, "notes": ["The calculation keeps the crystal's symmetry, so it could miss a gap that needs orbitals or charges to order, or atoms to pair.", "The remaining notes are on the crystal's structure and ground state.", "r²SCAN+rVV10 can give a metal moments that are too large, or that the real one lacks, and can choose the wrong order.", "r²SCAN puts the magnetic metals Cr, Fe and Co too low in energy beside many of their compounds, so this crystal's energy above the hull may be too high."], "caution": "Some of these results are doubtful; see the notes after them.", "values": {"band_gap_eV": 0.0}, "structure": {"cell": {"a": 6.235, "b": 14.088, "c": 4.691}, "sites": [["Fe", "4a", 0, 0, 0.25], ["Fe", "8j", 0.1416, 0.4439, 0], ["Te", "8j", 0.2402, 0.1365, 0]], "relaxed_in": "r²SCAN+rVV10", "starting_structure": "a calculated one from the Alexandria database"}, "ground_state": {"method": "r²SCAN+rVV10", "program": "dft", "energy_above_hull_meV_per_atom": 70, "band_gap_eV": 0.0, "band_gap_with_spin_orbit_eV": 0.0, "magnetic_order": "antiferromagnetic"}, "notes_on_the_results": {"notes": ["HSE06's state is the lower of two that were found with the d or f orbitals filled differently, by 3 meV per atom.", "The remaining notes are on the crystal's structure and ground state.", "Another structure of this formula, one built by analogy in space group P2_1/m, lies 12 meV per atom below the crystal."]}, "run_times": {"this_property": ["HSE06 single point with band energies (20 atoms, 36 k-points, bands at 12 k-points, spin-polarised): 27 min on 32 vCPUs (Intel Xeon).", "PBEsol+U single point, 7 runs (20 atoms, 9 k-points, spin-polarised): 25 s to 7.8 min each on 4 vCPUs, summing to 16 min.", "PBEsol+U search for the lowest filling of the orbitals (20 atoms, 9 k-points, spin-polarised, light settings): 17 min on 4 vCPUs (Intel Xeon).", "PBEsol+U single point (20 atoms, 9 k-points, spin-polarised): 17 s on 4 vCPUs (Intel Xeon).", "HSE06 single point with band energies (20 atoms, 36 k-points, bands at 12 k-points, spin-polarised): 3.2 min on 32 vCPUs (Intel Xeon).", "Together these used 18 vCPU-hours."]}}